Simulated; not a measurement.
{"formula": "W2O2Te3Se4Cl8", "space_group": "Cc", "property": "a calculation that gave no result", "of": {"calculation": "magnetocrystalline anisotropy", "settings": {"functional": "r2SCAN", "self-consistent": false}}, "method": {"name": "magnetocrystalline anisotropy, for the crystal as relaxed in r²SCAN+U+rVV10 (U = 3 eV on W)", "program": "dft"}, "notes": ["The remaining notes are on the crystal's structure and ground state.", "The magnetic orders were compared without spin–orbit coupling, which is strong on W, and can change which is lowest.", "r²SCAN+U+rVV10 can choose the wrong magnetic order, or give one to a crystal that really has none.", "A U can give moments to a compound with one d electron that really has none, as it does the metal SrVO₃, and VO₂, whose ions really pair."], "caution": "The crystal's structure or ground state is in some doubt; see the notes after the results.", "structure": {"cell": {"a": 12.016, "b": 10.734, "c": 15.437, "beta": 100.83}, "sites": [["W", "4a", 0, 0.0139, 0], ["W", "4a", 0.01, 0.0161, 0.7512], ["O", "4a", 0.0048, 0.0017, 0.1136], ["O", "4a", 0.0062, 0.026, 0.8638], ["Te", "4a", 0.0067, 0.4106, 0.86], ["Te", "4a", 0.061, 0.3582, 0.1643], ["Te", "4a", 0.4472, 0.1402, 0.0549], ["Se", "4a", 0.1411, 0.4582, 0.5839], ["Se", "4a", 0.1447, 0.4343, 0.3232], ["Se", "4a", 0.3647, 0.0609, 0.8964], ["Se", "4a", 0.3678, 0.0416, 0.6369], ["Cl", "4a", 0.1114, 0.1682, 0.4913], ["Cl", "4a", 0.1249, 0.1912, 0.7408], ["Cl", "4a", 0.1632, 0.1475, 0.0171], ["Cl", "4a", 0.173, 0.1084, 0.2623], ["Cl", "4a", 0.3369, 0.3921, 0.9554], ["Cl", "4a", 0.348, 0.3547, 0.2006], ["Cl", "4a", 0.3844, 0.3075, 0.4746], ["Cl", "4a", 0.397, 0.3318, 0.7272]], "relaxed_in": "r²SCAN+U+rVV10 (U = 3 eV on W)", "starting_structure": "a measured one from the Crystallography Open Database"}, "ground_state": {"method": "r²SCAN+U+rVV10", "program": "dft", "energy_above_hull_meV_per_atom": 0, "magnetic_order": "ferromagnetic", "kind_of_order_is_decided_in_this_method": false}, "notes_on_the_results": {"notes": ["The anisotropy is not settled, since second variation couldn't be solved, and self-consistent runs alone aren't made for an order of so low a symmetry. The finest k-mesh has 16 points, with a smearing of 0.05 eV.", "The remaining notes are on the crystal's structure and ground state.", "The magnetic order is undecided, since the lowest states are too close to rank with confidence.", "The gap depends on the order: in r²SCAN+U+rVV10 and on the same k-points, another state, with opposed spins and no net moment, has a gap that is 0.07 eV wider.", "The ground state's band edges weren't searched for again with spin–orbit coupling, so its gap with that may be too wide.", "The gap in r²SCAN+U+rVV10 may be too narrow, but a U on Mo or W can also open a gap in a crystal that is really a metal."]}, "run_times": {"this_calculation": ["r²SCAN single point with force-theorem magnetic anisotropy, stopped by an error (38 atoms, 16 k-points, spin-polarised): 6.8 min on 16 vCPUs (AMD EPYC).", "r²SCAN single point (38 atoms, 16 k-points, spin-polarised): 71 s on 16 vCPUs (AMD EPYC).", "pymatgen, Ewald sums of magnetic dipoles: 2 s on 4 vCPUs (AMD EPYC).", "Together these used 2.1 vCPU-hours."]}}